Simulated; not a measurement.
{"formula": "C10H8CdCl4N2", "space_group": "P2_1/c", "property": "Bader charges", "method": {"name": "r²SCAN+rVV10, with Bader's analysis of the density", "program": "our DFT code", "known_error": "In our tests on over 100 crystals, our DFT code's and VASP's mean charges of an element differed by 0.01 e in the median, and by about 0.3 e at most, in perchlorates, where our DFT code's match a calculation with all the electrons."}, "notes": ["Sites are numbered by element in the order of the structure's list, and are given only where an element's atoms differ by 0.05 e or more.", "A Bader charge is not an oxidation state: in a salt it's usually smaller, and in an alloy it also counts how the atoms share the space.", "Our own script averages the atoms' charges, and gives any maximum of the density on a bond between two like atoms of a non-metal or metalloid to those atoms.", "The remaining notes are on the crystal's structure and ground state.", "The gap in r²SCAN+rVV10 is typically 20 to 30% too narrow, by our tests."], "structure": {"cell": {"a": 3.754, "b": 14.243, "c": 11.609, "beta": 90.28}, "sites": [["N", "4e", 0.0155, 0.1616, 0.9519], ["H", "4e", 0.0212, 0.075, 0.3717], ["H", "4e", 0.2316, 0.6936, 0.2624], ["H", "4e", 0.2244, 0.6365, 0.7049], ["H", "4e", 0.2575, 0.1985, 0.1055], ["Cd", "2a", 0, 0, 0], ["C", "4e", 0.0193, 0.1488, 0.3941], ["C", "4e", 0.1188, 0.7155, 0.1808], ["C", "4e", 0.1163, 0.6906, 0.6493], ["C", "4e", 0.1494, 0.2249, 0.0251], ["C", "4e", 0.1537, 0.18, 0.4988], ["Cl", "4e", 0.3242, 0.1021, 0.5991], ["Cl", "4e", 0.4999, 0.5297, 0.3441]], "relaxed_in": "r²SCAN+rVV10", "starting_structure": "a measured one from the Crystallography Open Database"}, "values": {"mean_charges_e": {"N": -1.33, "H": 0.11, "Cd": 1.23, "C": 0.23, "Cl": -0.45}, "charges_of_unlike_sites_e": {"C1": 0.02, "C2": -0.01, "C3": 0.53, "C4": 0.59, "C5": 0.06, "Cl1": -0.22, "Cl2": -0.68}, "mean_basin_volumes_Å3": {"N": 13.5, "H": 5.8, "Cd": 15.5, "C": 10.1, "Cl": 30.0}}, "ground_state": {"method": "r²SCAN+rVV10", "program": "our DFT code", "energy_above_hull_meV_per_atom": 296, "magnetic_order": "none"}, "run_times": {"this_property": ["Our DFT code, r²SCAN+rVV10 single point with Bader charges (50 atoms, 64 k-points): 29 s on 16 vCPUs (AMD EPYC)."]}}